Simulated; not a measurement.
{"formula": "HfNiP", "space_group": "Pnma", "property": "Bader charges", "method": {"name": "r²SCAN, with Bader's analysis of the density", "program": "our DFT code", "known_error": "In our tests on over 100 crystals, our DFT code's and VASP's mean charges of an element differed by 0.01 e in the median, and by about 0.3 e at most, in perchlorates, where our DFT code's match a calculation with all the electrons."}, "notes": ["A Bader charge is not an oxidation state: in a salt it's usually smaller, and in an alloy it also counts how the atoms share the space.", "Our own script averages the atoms' charges, and gives any maximum of the density on a bond between two like atoms of a non-metal or metalloid to those atoms.", "Electrons between the atoms, as in an electride, count as an atom's unless the density has a maximum there.", "The values leave out spin–orbit coupling.", "The remaining notes are on the crystal's structure and ground state.", "A real form can lie above another if it is made at high pressure or temperature. DFT can also misrank two forms, as r²SCAN puts rutile above anatase, and hcp Co above bcc."], "values": {"mean_charges_e": {"Hf": 1.59, "Ni": -0.25, "P": -1.34}, "mean_basin_volumes_Å3": {"Hf": 12.8, "Ni": 11.7, "P": 16.6}}, "structure": {"cell": {"a": 6.281, "b": 3.686, "c": 7.098}, "sites": [["Hf", "4c", 0.0186, 0.25, 0.1834], ["Ni", "4c", 0.1561, 0.25, 0.568], ["P", "4c", 0.279, 0.25, 0.889]], "relaxed_in": "r²SCAN", "starting_structure": "a calculated one from the Materials Project"}, "ground_state": {"method": "r²SCAN", "program": "our DFT code", "energy_above_hull_meV_per_atom": 47, "magnetic_order": "none"}, "notes_on_the_results": {"notes": ["The remaining notes are on the crystal's structure and ground state.", "The crystal lies 47 meV per atom above another structure of this formula, one from Alexandria in space group P-6m2."]}, "run_times": {"this_property": ["Our DFT code, r²SCAN single point with Bader charges (12 atoms, 540 k-points): 45 s on 4 vCPUs (AMD EPYC)."]}}